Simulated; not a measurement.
{"formula": "NbWCr4", "space_group": "F-43m", "property": "electric field gradients and quadrupole couplings", "method": {"name": "r²SCAN", "program": "dft", "known_error": "In our tests on 74 crystals, none a known magnet or with a U, 83 quadrupole couplings lay typically 10% from the measured ones, but small ones can be far off, and in four salts with nearly degenerate d orbitals Fe's Mössbauer splittings were mostly 1.6 to 3 times too large."}, "notes": ["The gradients are for atoms at rest. Vzz is the tensor's principal value of largest size. A coupling is the size of eQVzz/h, for the isotope's tabulated quadrupole moment Q (Stone, IAEA, INDC(NDS)-0833, 2021).", "Spin–orbit coupling is left out, which can move the gradients at and beside W. In our tests it moved some heavy elements' by next to nothing, and Bi's in Bi₂Se₃ by over half.", "The gradients are those of the magnetic state, whose order, uneven filling of the orbitals or slight distortion can give a site a gradient or an asymmetry that the structure's symmetry forbids. Where it makes a site's atoms differ, the largest is given. An NQR line leaves out the hyperfine field of that order, which would split it.", "The remaining notes are on the crystal's structure and ground state.", "r²SCAN puts the magnetic metals Cr, Fe and Co too low in energy beside many of their compounds, so one that has been made can seem unstable, most of all where that element is among its competing phases."], "caution": "The crystal's structure or ground state is in some doubt; see the notes after the results.", "structure": {"cell": {"a": 6.839}, "sites": [["Nb", "4a", 0, 0, 0], ["W", "4c", 0.25, 0.25, 0.25], ["Cr", "16e", 0.6248, 0.6248, 0.6248]], "relaxed_in": "r²SCAN", "starting_structure": "a calculated one from the Alexandria database"}, "values": {"sites": {"Nb": {"Vzz_1e21_V_per_m2": 0.0}, "W": {"Vzz_1e21_V_per_m2": 0.0}, "Cr": {"Vzz_1e21_V_per_m2": -2.13, "asymmetry": 0.0, "Vzz_axis": "along ⟨111⟩", "isotope": "53Cr", "quadrupole_coupling_size_MHz": 7.73, "highest_NQR_line_MHz": 3.86}}}, "ground_state": {"method": "r²SCAN", "program": "dft", "energy_above_hull_meV_per_atom": 238, "magnetic_order": "ferromagnetic", "kind_of_order_is_decided_in_this_method": false}, "notes_on_the_results": {"notes": ["Among the atoms of Cr, Vzz lies along 4 different directions.", "By Löwdin's projections, Cr's d orbitals hold 5.22 electrons, and dxy + dx²−y² − (dxz + dyz)/2 − dz² is −0.10, with z along the axis of Vzz. These counts move charge from anions to cations, so they compare only between sites with like neighbours, and to about 0.03 electron. A positive imbalance makes Vzz more positive, but uneven p orbitals, which aren't counted, often outweigh it.", "The remaining notes are on the crystal's structure and ground state.", "The magnetic order is undecided, since the lowest states are too close to rank with confidence. DFT often gives a metal weak moments that the real one lacks, so this one's may not be real.", "Spin–orbit coupling takes the ground state's largest spin moment from 0.18 to 0.11 μB."]}, "run_times": {"this_property": ["r²SCAN single point with electric field gradients (6 atoms, 17×17×17 k-mesh, spin-polarised): 28 s on 16 vCPUs (AMD EPYC).", "r²SCAN single point with electric field gradients (6 atoms, 13×13×13 k-mesh, spin-polarised): 1.9 min on 4 vCPUs (Intel Xeon).", "r²SCAN single point (6 atoms, 10×10×10 k-mesh, spin-polarised): 33 s on 4 vCPUs (Intel Xeon).", "Together these used 17 vCPU-minutes."]}}